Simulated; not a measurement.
{"formula": "RbUO3I", "space_group": "P2_1/m", "property": "electric field gradients and quadrupole couplings", "method": {"name": "r²SCAN+rVV10", "program": "dft", "known_error": "In our tests on 74 crystals, 83 quadrupole couplings of various elements lay typically 10% from the measured ones, and within 25% four times in five, though small ones can be far off."}, "notes": ["The gradients are for atoms at rest. Vzz is the tensor's principal value of largest size. A coupling is the size of eQVzz/h, for the isotope's tabulated quadrupole moment Q (Stone, IAEA, INDC(NDS)-0833, 2021). A site's number counts its element's sites in the structure's order. The gradients are calculated with harder PAW data than usual, which can change the gradients at elements other than U by about a tenth.", "Spin–orbit coupling is left out, which can move the gradients at and beside U and I. In our tests it moved some heavy elements' by next to nothing, and Bi's in Bi₂Se₃ by over half.", "The remaining notes are on the crystal's structure and ground state.", "Where empty 5f levels set the gap, that in r²SCAN+rVV10 can be far narrower than a hybrid functional's, and we haven't tested it against measurement.", "With spin–orbit coupling a gap in r²SCAN+rVV10 is usually too narrow, so it needn't be nearer the real one than the gap without."], "values": {"sites": {"Rb": {"Vzz_1e21_V_per_m2": 4.1, "asymmetry": 0.01, "isotope": "87Rb", "quadrupole_coupling_size_MHz": 13.2, "highest_NQR_line_MHz": 6.61}, "U": {"Vzz_1e21_V_per_m2": 59.0, "asymmetry": 0.77, "Vzz_axis": "towards a neighbouring O"}, "O1": {"Vzz_1e21_V_per_m2": 1.19, "asymmetry": 0.46, "isotope": "17O", "quadrupole_coupling_size_MHz": 0.737, "highest_NQR_line_MHz": 0.213}, "O2": {"Vzz_1e21_V_per_m2": -3.99, "asymmetry": 0.07, "isotope": "17O", "quadrupole_coupling_size_MHz": 2.47, "highest_NQR_line_MHz": 0.741}, "O3": {"Vzz_1e21_V_per_m2": 1.28, "asymmetry": 0.35, "isotope": "17O", "quadrupole_coupling_size_MHz": 0.79, "highest_NQR_line_MHz": 0.232}, "I": {"Vzz_1e21_V_per_m2": -18.8, "asymmetry": 0.1, "isotope": "127I", "quadrupole_coupling_size_MHz": 313, "highest_NQR_line_MHz": 93.8}}}, "structure": {"cell": {"a": 7.263, "b": 4.215, "c": 9.331, "beta": 102.5}, "sites": [["Rb", "2e", 0.1204, 0.25, 0.219], ["U", "2e", 0.4026, 0.25, 0.841], ["O", "2e", 0.1668, 0.25, 0.8816], ["O", "2e", 0.545, 0.25, 0.0807], ["O", "2e", 0.6316, 0.25, 0.793], ["I", "2e", 0.7401, 0.25, 0.4294]], "relaxed_in": "r²SCAN+rVV10", "starting_structure": "a calculated one, made by putting other elements into a structure from the Materials Project or the Crystallography Open Database and relaxing it with the learned potential PET-OMat"}, "ground_state": {"method": "r²SCAN+rVV10", "program": "dft", "energy_above_hull_meV_per_atom": 0, "magnetic_order": "none"}, "run_times": {"this_property": ["r²SCAN+rVV10 single point with electric field gradients (12 atoms, 140 k-points, 800 eV cutoff): 86 s on 16 vCPUs (Intel Xeon)."]}}